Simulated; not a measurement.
{"formula": "GaAl3O6", "space_group": "P-1", "property": "quasiparticle band gap", "method": {"name": "G₀W₀ from r²SCAN, without phonons or spin–orbit coupling, but for the values that name the coupling", "program": "dft", "known_error": "In our tests on 11 crystals to which it gave over 7 eV, G₀W₀ from r²SCAN missed the measured band gap by 0.45 eV on average and by up to 0.9, and was too wide in all five oxides and too narrow in three of four fluorides."}, "notes": ["For the gap with spin–orbit coupling, each band edge is moved as the coupling moves it in r²SCAN.", "Excitons absorb light below this gap: by some tens of meV in a covalent semiconductor, by up to several tenths of an eV in an oxide, and by 1 to 4 eV where molecular ions or separate groups, such as NO₂⁻ or VO₄³⁻, hold them.", "The DFT code gives the quasiparticle levels, and our own scripts extrapolate them in plane waves and k-points and interpolate them onto a denser mesh of k-points.", "Coordinates of k are in the reciprocal axes of the conventional cell."], "structure": {"cell": {"a": 5.67, "b": 5.864, "c": 6.13, "alpha": 76.17, "beta": 76.28, "gamma": 89.99}, "sites": [["Ga", "2i", 0.2041, 0.2051, 0.181], ["Al", "2i", 0.2035, 0.7043, 0.1822], ["Al", "2i", 0.3173, 0.0799, 0.6822], ["Al", "2i", 0.3179, 0.579, 0.6813], ["O", "2i", 0.1093, 0.3299, 0.6803], ["O", "2i", 0.1165, 0.8329, 0.6678], ["O", "2i", 0.2577, 0.5078, 0.003], ["O", "2i", 0.2586, 0.9907, 0.0034], ["O", "2i", 0.433, 0.6613, 0.3453], ["O", "2i", 0.4389, 0.1643, 0.3518]], "relaxed_in": "r²SCAN", "starting_structure": "an ordered model of a disordered alloy, made by putting other elements into a structure from the Materials Project or the Crystallography Open Database and relaxing it with the learned potential PET-OMat"}, "values": {"band_gap_eV": 7.05, "gap_type": "indirect", "valence_top_at": "zone-boundary point k = (0.5, 0, 0.5)", "conduction_bottom_at": "Γ", "least_direct_gap_eV": 7.24, "least_direct_gap_at": "Γ", "numerical_error_eV": 0.08, "quasiparticle_weight_at_valence_top": 0.8, "quasiparticle_weight_at_conduction_bottom": 0.86, "gap_between_the_same_states_in_r²SCAN_eV": 4.65, "gap_between_the_same_states_with_bare_exchange_eV": 14.7, "band_gap_with_spin_orbit_eV": 7.05, "least_direct_gap_with_spin_orbit_eV": 7.24}, "measured": ["Measured on Al3GaO6 (alloy, R-3c): band gap 7.88 eV (film, XPS energy-loss onset)."], "ground_state": {"method": "r²SCAN", "program": "dft", "energy_above_hull_meV_per_atom": 12, "band_gap_eV": 4.65, "magnetic_order": "none"}, "notes_on_the_results": {"notes": ["On 36 k-points, with the screening and the empty bands cut off at 100 eV, G₀W₀'s gap is an unconverged 6.63 eV. Extrapolating the mesh, from 16 and 36 points, changes that by −0.01 eV. Extrapolating the basis, by runs with harder PAW files and cutoffs of up to 260 eV on a coarser mesh, and by a remainder that is fitted to higher cutoffs in small cells, changes it by +0.43 eV. The numerical error is about ±0.08 eV, mostly from the basis.", "Spin–orbit coupling changes r²SCAN's gap by under 0.02 eV."]}, "run_times": {"this_property": ["G₀W₀@r²SCAN quasiparticle energies with their ground state, 4 runs (20 atoms): from 8 s (4 k-points, 494 bands, 100 eV screening cutoff) to 36 s (4 k-points, 1,014 bands, 165 eV screening cutoff) on 4 vCPUs (AMD EPYC), summing to 94 s.", "G₀W₀@r²SCAN quasiparticle energies with their ground state, 2 runs (20 atoms): 17 s (4 k-points, 1,917 bands, 260 eV screening cutoff) and 22 s (36 k-points, 494 bands, 100 eV screening cutoff) on 16 vCPUs (AMD EPYC).", "r²SCAN single point with band energies (20 atoms, 48 k-points, bands at 22 k-points): 11 s on 4 vCPUs (Intel Xeon).", "r²SCAN+SOC single point with band energies (20 atoms, 48 k-points, with a search for the band edges over many further k-points): 16 s on 16 vCPUs (AMD EPYC).", "Together these used 22 vCPU-minutes."]}}